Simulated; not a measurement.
{"formula": "BaV2O6·H2O", "space_group": "P2_12_12_1", "property": "relaxed structure and ground state", "method": {"name": "PBE", "program": "dft", "in_general": "The crystal is relaxed with density functional theory in a plane-wave PAW code, using PBE, a GGA functional, with spin. DFT starts from a learned potential's guess (PET-MAD or PET-OMat) where that lies near the starting structure, and from the starting structure too where the guess goes far. A few collinear magnetic orders are tried wherever a moment survives, and the relaxation keeps the starting symmetry unless such an order lowers it. All this is at 0 K, for perfectly ordered crystals, without zero-point energy, spin–orbit coupling, a Hubbard U or long-range dispersion forces."}, "structure": {"cell": {"a": 7.456, "b": 9.079, "c": 10.279}, "sites": [["Ba", "4a", 0.2217, 0.1158, 0.4708], ["V", "4a", 0.0216, 0.7776, 0.6762], ["V", "4a", 0.2028, 0.5056, 0.4842], ["O", "4a", -0.0011, 0.242, 0.6662], ["O", "4a", 0.0538, 0.6058, 0.59], ["O", "4a", 0.0724, 0.3906, 0.3985], ["O", "4a", 0.0919, 0.8731, 0.342], ["O", "4a", 0.1555, 0.5998, 0.0644], ["O", "4a", 0.1824, 0.367, 0.8798], ["O", "4a", 0.1944, 0.8887, 0.6592], ["H", "4a", 0.0238, 0.8822, 0.2601], ["H", "4a", 0.1519, 0.7772, 0.339]], "relaxed_in": "PBE", "starting_structure": "one from the Crystallography Open Database (Avtamonova et al., Izvestiya Akademii Nauk SSSR, Neorganicheskie Materialy, 1988), to which we added H by geometry", "before_relaxation": {"space_group": "P2_12_12_1", "cell": {"a": 7.412, "b": 9.011, "c": 9.741}, "sites": [["Ba", "4a", 0.2448, 0.0999, 0.4794], ["V", "4a", 0.0343, 0.7667, 0.6771], ["V", "4a", 0.2296, 0.4954, 0.4953], ["O", "4a", 0.0089, 0.2387, 0.6584], ["O", "4a", 0.054, 0.5894, 0.5916], ["O", "4a", 0.118, 0.3785, 0.396], ["O", "4a", 0.125, 0.861, 0.321], ["O", "4a", 0.1341, 0.6052, 0.0925], ["O", "4a", 0.144, 0.3736, 0.8959], ["O", "4a", 0.2213, 0.8639, 0.6709], ["H", "4a", 0.0615, 0.8351, 0.2348], ["H", "4a", 0.1735, 0.7696, 0.3637]]}}, "values": {"volume_Å3_per_atom": 14.5, "density_g_per_cm3": 3.37, "formation_energy_eV_per_atom": -2.248, "band_gap_eV": 3.1, "least_direct_gap_eV": 3.17, "magnetic_order": "none"}, "notes_on_the_results": {"notes": ["Relaxed BaV₂O₆·H₂O: space group P2_12_12_1, 48 atoms in the primitive cell, 14.50 Å³ per atom, 3.37 g/cm³", "Neighbours: Ba has 10 O at 2.75 to 3.26 Å. V1 and V2 have 4 O at 1.65 to 1.82 Å [VO₄ tetrahedron, uneven bonds, angles 106 to 113°]. O1, O3 and O5 have 1 V at 1.65 to 1.68 Å and 2 Ba at 2.81 to 2.94 Å. O2 has 2 V at 1.80 and 1.81 Å (144° apart) and 1 Ba at 3.25 Å. O4 has 2 H at 0.98 and 0.99 Å (106° apart) and 1 Ba at 2.75 Å. O6 has 2 V at 1.80 and 1.82 Å (151° apart). O7 has 1 V at 1.65 Å and 2 Ba at 2.84 and 3.26 Å. H1 and H2 have 1 O at 0.98 to 0.99 Å, and face 1 O at 1.78 to 1.85 Å (O–H···O 158 to 172°). The shortest V–V distance is 3.44 Å and Ba–V 3.54 Å.", "DFT ends in this structure both from the starting structure and from a learned potential's guess.", "Formation energy: −2.248 eV per atom, from bcc Ba (space group Im-3m), bcc V (space group Im-3m), O₂ molecules and H₂ molecules.", "Magnetism: no moments survive from a start with parallel spins.", "Band gap (PBE): 3.10 eV, indirect, from Γ to the zone-boundary point k = (0.5, 0.5, 0). The least direct gap is 3.17 eV, at Γ. Here k is in the reciprocal axes of the conventional cell."]}, "run_times": {"this_calculation": ["The learned potential PET-OMat, first guess at the structure, which DFT may not use (48 atoms): 13 s on 4 vCPUs (Intel Xeon).", "PBE single point, 3 runs (48 atoms): from 20 s (3×3×3 k-mesh, spin-polarised) to 26 s (72 k-points) on 16 vCPUs (AMD EPYC), summing to 67 s.", "PBE relaxation, 2 runs (48 atoms, 8 steps): 17 s (12 k-points) and 48 s (3×3×3 k-mesh) on 16 vCPUs.", "PBE single point with band energies, 2 runs (48 atoms, 3×3×3 k-mesh): 52 s (bands at 48 k-points) and 53 s (bands at 19 k-points) on 16 vCPUs (Intel Xeon).", "Together these used 64 vCPU-minutes."]}}